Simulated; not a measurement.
{"title": "Si(SiH₃)₄(g) → Si(SiH₃)₃* + SiH₃*, at two neighbouring rebonded atoms at a step's foot (bare Si and bare Si) on otherwise H-covered Si(001)-2×1 with rebonded SB steps", "sort": "dissociative adsorption", "process": "epitaxy on Si from the vapour, or its doping, pretreatment or contamination", "equation": "Si(SiH₃)₄(g) → Si(SiH₃)₃* + SiH₃*", "surface": "H-covered Si(001)-2×1 with rebonded SB steps: a strip of the top layer, three dimers long, that repeats every eight surface spacings. The steps cross its dimer rows, and the lower terrace's first atoms are bonded to their edges. Each dangling bond bears H, except at the reacting site. The site is two neighbouring rebonded atoms at a step's foot (Si and Si), which are bare. What it costs to uncover a site isn't counted. In the equation, * marks a group on the surface.", "molecules": ["neopentasilane"], "series": [{"series": "dissociative adsorption, as the face changes (reaction: Si(SiH₃)₄(g) → Si(SiH₃)₃* + SiH₃*; crystal: Si; cover of the other sites: H)", "what_changes": "the face", "here": "(001)-2×1 with rebonded SB steps, at two neighbouring rebonded atoms at a step's foot (bare Si and bare Si)"}, {"series": "dissociative adsorption, as the reaction changes (crystal: Si; face: (001)-2×1 with rebonded SB steps; cover of the other sites: H; at two neighbouring rebonded atoms at a step's foot (bare Si and bare Si))", "what_changes": "the reaction", "here": "Si(SiH₃)₄(g) → Si(SiH₃)₃* + SiH₃*"}], "method": {"slab": "The slab has 7 atomic layers, and was built at the bulk's r²SCAN+rVV10 lattice constants. Its lowest two layers are held, as is the underside's ending of H. The top's reconstruction and cover were chosen, and weren't tested against others. For this record DFT relaxed all but the 128 held atoms of the slab's 294 (Si₂₀₄H₉₀), in a periodic cell of 15.37 by 30.75 Å at 90° (4.73 nm²) that is 27.5 Å high.", "dft": "Plane-wave PAW DFT in our DFT code, with a cutoff of 510 eV (around which the plane waves fade out), the single k-point (0.25, 0.25), Gaussian smearing of 0.02 eV and a dipole correction. Each gas is one molecule in a box, at the same cutoff. Structures were converged on r²SCAN+rVV10's own forces, to 0.03 eV/Å unless a doubt says otherwise, by our optimiser, in which a learned potential only chooses the next point. Each energy is then a single point with a search for lower electronic states, magnetic ones included. The values in HSE06-D3(BJ), rev-vdW-DF2 and RPBE are such single points on r²SCAN+rVV10's structures, and not those methods' own minima or saddles. RPBE has no dispersion term, so can put a state that dispersion binds, as it does a large adsorbed molecule, far too high.", "search": "Paths were searched with the potential PET-MAD (PET-MAD-S 1.6, learned from r²SCAN without spin), with D3(BJ) added. From 2 choices of reacting atoms it relaxed 112 poses with the bonds half made, tried to climb from 16 of them to saddles, and drove the bonds from 26 other starts, and found 2 paths, repeats included. One of the lowest paths was then tried in DFT. Each saddle has a negative curvature in DFT, and was followed down on both sides. A lower path, or another reaction altogether, may exist. Any barrier between the gas and the path's start wasn't searched for in DFT.", "zero_point_terms": "They are harmonic, from the vibrations of 15 atoms at and around the reacting bonds, with all the others held. Each is for r²SCAN+rVV10's own states, and needn't suit a method whose value is between others. None is given for a value whose free molecule isn't wholly among those atoms."}, "known_errors": ["This sort of step missed our check against measurements. Against 3 measured activation energies of hydrides' and HCl's sticking on Si(001) and Ge(001), with zero-point terms added and the lowest of our mechanisms for each, r²SCAN+rVV10 was off by 0.33 eV on average (98% of their mean size), and too low in each. On the same structures the error was 0.26 eV (77%) in HSE06-D3(BJ), 0.21 eV (62%) in rev-vdW-DF2, 0.19 eV (57%) in RPBE. An apparent activation energy of sticking is only a rough measure of the saddle's energy from the gas.", "In 94 random steps of this kind, a second search with two to four times the tries found a path more than 0.1 eV lower, or one with no barrier, in 6, where barriers averaged 1.0 eV. Six slower ones hadn't ended, and neither search can find a mechanism that wasn't among its routes.", "On our structures, mostly of non-metals, VASP's single points repeated 133 of r²SCAN+rVV10's barriers to 0.008 eV on average (1% of their mean size), and 159 reaction energies to 0.012 eV (1%). A finer k-mesh moved such values by under 0.01 eV on average (under 1%), and by 0.17 eV at most.", "Energies are electronic ones, extrapolated to no smearing, with no zero-point, thermal or entropy terms and no spin–orbit coupling. They hold for this slab and coverage, and the slab's size wasn't varied for this case."], "doubts": ["Some of these results are doubtful; see the notes after them."], "reacting_bonds": {"site_and_mechanism": "Si(SiH₃)₃ goes to a surface Si atom and SiH₃ to the other", "bonds_to_form": ["Si295–Si23", "Si296–Si24"], "bonds_to_break": ["Si295–Si296"]}, "outcome": "One saddle was found on the path.", "values": [{"quantity": "barrier", "definition": "The energy of the saddle less that of the path's start.", "eV": {"r²SCAN+rVV10": 0.44, "HSE06-D3(BJ)": 0.44, "rev-vdW-DF2": 0.38, "RPBE": 0.66}, "agreement": "The slab's 3 methods with dispersion span 0.06 eV, or 14% of r²SCAN+rVV10's value.", "zero_point_term_to_add_eV": {"r²SCAN+rVV10": -0.03}}, {"quantity": "saddle's energy from the gas", "definition": "The energy of the saddle less that of the reactants apart. It's negative where the saddle lies below the gas's level.", "eV": {"r²SCAN+rVV10": -0.21, "HSE06-D3(BJ)": -0.57, "rev-vdW-DF2": -0.36, "RPBE": 1.08}, "agreement": "The slab's 3 methods with dispersion agree on the sign, and span 0.36 eV, or 171% of r²SCAN+rVV10's value. RPBE, without dispersion, has the opposite sign to r²SCAN+rVV10."}, {"quantity": "reverse barrier", "definition": "The energy of the saddle less that of the path's end.", "eV": {"r²SCAN+rVV10": 2.64, "HSE06-D3(BJ)": 2.71, "rev-vdW-DF2": 2.52, "RPBE": 2.57}, "agreement": "The slab's 3 methods with dispersion span 0.19 eV, or 7% of r²SCAN+rVV10's value.", "zero_point_term_to_add_eV": {"r²SCAN+rVV10": -0.06}}, {"quantity": "largest rise", "definition": "Each method's own largest rise from one state to a later one, between the reactants and the products, among the states that it calculated. In r²SCAN+rVV10 it's from the path's start to the saddle.", "eV": {"r²SCAN+rVV10": 0.44, "HSE06-D3(BJ)": 0.44, "rev-vdW-DF2": 0.38, "RPBE": 1.08}, "agreement": "The slab's 3 methods with dispersion span 0.06 eV, or 14% of r²SCAN+rVV10's value.", "zero_point_term_to_add_eV": {"r²SCAN+rVV10": -0.03}}, {"quantity": "adsorption energy", "definition": "The energy of the path's start less that of the reactants apart. It's negative where the gas binds, before it reacts. Only places near the reacting sites were searched.", "eV": {"r²SCAN+rVV10": -0.65, "HSE06-D3(BJ)": -1.0, "rev-vdW-DF2": -0.74, "RPBE": 0.42}, "agreement": "The slab's 3 methods with dispersion agree on the sign, and span 0.35 eV, or 54% of r²SCAN+rVV10's value. RPBE, without dispersion, has the opposite sign to r²SCAN+rVV10."}, {"quantity": "reaction energy", "definition": "The energy of the path's end less that of the reactants apart. It's negative where the step releases energy. The product is the minimum in which this path ends, and may not be the lowest.", "eV": {"r²SCAN+rVV10": -2.84, "HSE06-D3(BJ)": -3.27, "rev-vdW-DF2": -2.88, "RPBE": -1.5}, "agreement": "The slab's 3 methods with dispersion agree on the sign, and span 0.43 eV, or 15% of r²SCAN+rVV10's value. RPBE, without dispersion, has the same sign as r²SCAN+rVV10."}, {"quantity": "reaction energy to the lowest product found", "definition": "The same equation's energy, to the lowest product of a separate search over sites and conformers, which a learned potential proposed and DFT relaxed. No path to that product was calculated. This case's series take this value. Its route or site, before it relaxed: Si(SiH₃)₃ goes to a surface Si atom and SiH₃ to the other. In it Si23 is bonded to Si295, Si55, Si54 and Si27; Si24 is bonded to Si296, Si55, Si56 and Si28; Si295 is bonded to Si304, Si300, Si308 and Si23; Si296 is bonded to H298, H299, H297 and Si24.", "eV": {"r²SCAN+rVV10": -2.97, "HSE06-D3(BJ)": -3.39, "rev-vdW-DF2": -2.99, "RPBE": -1.61}, "agreement": "The slab's 3 methods with dispersion agree on the sign, and span 0.42 eV, or 14% of r²SCAN+rVV10's value. RPBE, without dispersion, has the same sign as r²SCAN+rVV10."}], "rate_constants": {"about": "log₁₀ of rates in s⁻¹ over one saddle at one site, by harmonic transition-state theory. Each takes its method's energies, and r²SCAN+rVV10's quantum vibrations of the atoms that the zero-point terms cover, with those under 50 cm⁻¹ raised to that. The spread is that of the methods with dispersion. It isn't the whole error, since tunnelling, other paths, anharmonic motion and the other atoms' entropy are left out. None is given where a barrier is too low for the theory, or from a molecule that the method binds by under 3kT. They haven't been checked against measurements, and aren't rates of growth or etching.", "tables": [{"of": "From the path's start over the saddle. The molecule can desorb instead, so this doesn't rank gases by how readily they react.", "rates": [{"celsius": 400, "log10_per_second": {"r²SCAN+rVV10": 9.3, "HSE06-D3(BJ)": 9.4, "rev-vdW-DF2": 9.8, "RPBE": null}, "spread_in_decades": 0.5}, {"celsius": 600, "log10_per_second": {"r²SCAN+rVV10": 10.1, "HSE06-D3(BJ)": 10.1, "rev-vdW-DF2": 10.4, "RPBE": null}, "spread_in_decades": 0.3}, {"celsius": 800, "log10_per_second": {"r²SCAN+rVV10": 10.5, "HSE06-D3(BJ)": 10.6, "rev-vdW-DF2": 10.8, "RPBE": null}, "spread_in_decades": 0.3}, {"celsius": 1000, "log10_per_second": {"r²SCAN+rVV10": 10.9, "HSE06-D3(BJ)": 10.9, "rev-vdW-DF2": 11.1, "RPBE": null}, "spread_in_decades": 0.2}]}, {"of": "Backwards from the path's end over the saddle.", "rates": [{"celsius": 400, "log10_per_second": {"r²SCAN+rVV10": -6.5, "HSE06-D3(BJ)": -7.0, "rev-vdW-DF2": -5.6, "RPBE": -6.0}, "spread_in_decades": 1.4}, {"celsius": 600, "log10_per_second": {"r²SCAN+rVV10": -2.0, "HSE06-D3(BJ)": -2.4, "rev-vdW-DF2": -1.3, "RPBE": -1.6}, "spread_in_decades": 1.1}, {"celsius": 800, "log10_per_second": {"r²SCAN+rVV10": 0.8, "HSE06-D3(BJ)": 0.5, "rev-vdW-DF2": 1.4, "RPBE": 1.1}, "spread_in_decades": 0.9}, {"celsius": 1000, "log10_per_second": {"r²SCAN+rVV10": 2.7, "HSE06-D3(BJ)": 2.5, "rev-vdW-DF2": 3.2, "RPBE": 3.0}, "spread_in_decades": 0.7}]}]}, "states": {"about": "All of these are r²SCAN+rVV10's, unless a key names another method. An atom's number is its place in the cell, and a bonded neighbour is any atom within about 1.3 times the sum of the covalent radii, which at a saddle can be a mere contact. Energies count from the surface before the step, with any arriving gas far away. An imaginary wavenumber is from DFT's curvature along a direction that the optimiser's model gave, so its size is a lower limit. Stiff vibrations are the harmonic ones above 1300 cm⁻¹, of the atoms around the reacting bonds alone. Bader's charges are left out where their basins were doubtful, and on a slab with covalent bonds between like atoms, where their signs can mislead. Löwdin's are on another scale, and are too positive by the electrons that their orbitals miss, as their mean shows. Atoms' moments are Hirshfeld's. A slab's gap and edges are those of the whole thin slab at its k-points, surface states and underside included, so they aren't the material's own. Those points omit Γ, so they can overstate even the slab's gap, and serve only to compare states. Where a molecule has no bound empty level, its LUMO is a state of its box. The dipole is the whole cell's, and is positive where its positive end is on top.", "in_order": [{"state": "the surface before the step", "is": "a minimum", "bonded_neighbours_Å": {"Si23": "Si55 2.37, Si54 2.38, Si27 2.50", "Si24": "Si55 2.37, Si56 2.38, Si28 2.50"}, "loewdin_charges_e": {"Si23": 0.04, "Si24": 0.04, "mean of all atoms": 0.04}, "moments_muB": {"cell": 0.0, "Si24": 0.59, "Si23": -0.59}, "gap_eV": {"r²SCAN+rVV10": 1.2, "HSE06-D3(BJ)": 1.56}, "band_edges_from_the_vacuum_eV": {"r²SCAN+rVV10": {"highest_filled": -5.09, "lowest_empty": -3.89}, "HSE06-D3(BJ)": {"highest_filled": -5.27, "lowest_empty": -3.71}}, "dipole_e_Å": 0.45}, {"state": "the arriving gas", "is": "a molecule of Si₅H₁₂", "lengths_Å": {"Si295–Si296": 2.34}, "stiff_vibrations_per_cm": [2206, 2215, 2215], "bonded_neighbours_Å": {"Si295": "Si304 2.34, Si308 2.34, Si300 2.34, Si296 2.34", "Si296": "H298 1.49, H299 1.49, H297 1.49, Si295 2.34"}, "loewdin_charges_e": {"Si295": -0.07, "Si296": 0.41, "mean of all atoms": 0.05}, "homo_lumo_gap_eV": {"r²SCAN+rVV10": 6.25, "HSE06-D3(BJ)": 6.84}}, {"state": "the path's start", "is": "a minimum", "energy_eV": -0.65, "lengths_Å": {"Si295–Si23": 3.86, "Si296–Si24": 3.96, "Si295–Si296": 2.35}, "stiff_vibrations_per_cm": [2164, 2172, 2188], "bonded_neighbours_Å": {"Si23": "Si55 2.37, Si54 2.38, Si27 2.50", "Si24": "Si55 2.37, Si56 2.39, Si28 2.51", "Si295": "Si308 2.34, Si300 2.34, Si304 2.34, Si296 2.35", "Si296": "H298 1.49, H299 1.49, H297 1.49, Si295 2.35"}, "loewdin_charges_e": {"Si23": 0.03, "Si24": 0.03, "Si295": -0.07, "Si296": 0.39, "mean of all atoms": 0.04}, "moments_muB": {"cell": 0.0, "Si24": 0.54, "Si23": -0.47}, "gap_eV": {"r²SCAN+rVV10": 1.18, "HSE06-D3(BJ)": 1.49}, "dipole_e_Å": 0.43}, {"state": "the saddle", "is": "a saddle", "energy_eV": -0.21, "lengths_Å": {"Si295–Si23": 2.53, "Si296–Si24": 3.0, "Si295–Si296": 2.45}, "angles_deg": {"Si296–Si295–Si23": 83, "Si295–Si296–Si24": 125}, "imaginary_wavenumber_per_cm": 328, "stiff_vibrations_per_cm": [2150, 2209, 2219], "bonded_neighbours_Å": {"Si23": "Si54 2.40, Si55 2.42, Si295 2.53, Si27 2.53", "Si24": "Si56 2.40, Si55 2.41, Si28 2.50", "Si295": "Si308 2.35, Si300 2.36, Si296 2.45, Si304 2.46, Si23 2.53", "Si296": "H298 1.48, H297 1.48, H299 1.49, Si295 2.45"}, "loewdin_charges_e": {"Si23": 0.05, "Si24": 0.03, "Si295": -0.06, "Si296": 0.41, "mean of all atoms": 0.04}, "moments_muB": {"cell": 0.0, "Si24": 0.39, "Si304": -0.18, "Si23": -0.16}, "gap_eV": {"r²SCAN+rVV10": 0.63, "HSE06-D3(BJ)": 0.9}, "dipole_e_Å": 0.55}, {"state": "the path's end", "is": "a minimum", "energy_eV": -2.84, "lengths_Å": {"Si295–Si23": 2.37, "Si296–Si24": 2.33, "Si295–Si296": 4.66}, "stiff_vibrations_per_cm": [2197, 2205, 2214], "bonded_neighbours_Å": {"Si23": "Si295 2.37, Si55 2.40, Si54 2.41, Si27 2.54", "Si24": "Si296 2.33, Si55 2.39, Si56 2.40, Si28 2.51", "Si295": "Si308 2.34, Si304 2.34, Si300 2.36, Si23 2.37", "Si296": "H299 1.49, H298 1.49, H297 1.49, Si24 2.33"}, "loewdin_charges_e": {"Si23": 0.05, "Si24": 0.03, "Si295": -0.06, "Si296": 0.4, "mean of all atoms": 0.04}, "gap_eV": {"r²SCAN+rVV10": 1.42, "HSE06-D3(BJ)": 1.85}, "dipole_e_Å": 0.44}]}, "structures": {"about": "Positions in Å of the reacting groups and the atoms that hold them, with the vacuum along +z. The slab is periodic in its plane, so two bonded atoms may be printed a cell apart. The minima and saddles are r²SCAN+rVV10's.", "the path's start": "Si23 7.70 10.65 13.69; Si24 11.51 10.65 13.70; Si27 7.75 13.15 13.55; Si28 11.47 13.15 13.56; Si54 5.76 9.87 12.55; Si55 9.61 9.82 12.54; Si56 13.46 9.87 12.55; Si295 6.83 9.61 17.30; Si296 9.07 9.51 16.61; H297 9.92 9.16 17.78; H298 9.28 8.46 15.57; H299 9.56 10.81 16.08; Si300 5.56 7.90 16.32; H301 4.13 8.03 16.70; H302 5.66 7.89 14.83; H303 6.06 6.60 16.83; Si304 6.86 9.12 19.59; H305 7.34 7.73 19.80; H306 7.78 10.05 20.30; H307 5.50 9.25 20.19; Si308 5.90 11.74 17.14; H309 4.56 11.76 17.77; H310 6.78 12.70 17.86; H311 5.75 12.23 15.74", "the saddle": "Si23 7.68 10.62 13.78; Si24 11.53 10.65 13.75; Si27 7.75 13.13 13.58; Si28 11.48 13.15 13.56; Si54 5.76 9.88 12.55; Si55 9.61 9.86 12.54; Si56 13.46 9.86 12.57; Si295 7.41 9.95 16.21; Si296 9.87 10.01 16.16; H297 10.61 10.00 17.45; H298 10.15 8.77 15.40; H299 9.98 11.35 15.54; Si300 5.97 8.09 16.07; H301 4.73 8.42 16.81; H302 5.62 7.73 14.67; H303 6.60 6.91 16.72; Si304 7.84 9.25 18.53; H305 8.80 8.11 18.53; H306 8.41 10.37 19.32; H307 6.57 8.80 19.15; Si308 6.30 11.87 16.97; H309 5.33 11.48 18.03; H310 7.29 12.80 17.56; H311 5.56 12.58 15.89", "the path's end": "Si23 7.69 10.59 13.80; Si24 11.53 10.65 13.73; Si27 7.75 13.12 13.59; Si28 11.47 13.15 13.54; Si54 5.76 9.90 12.53; Si55 9.60 9.83 12.58; Si56 13.46 9.88 12.54; Si295 7.15 9.81 15.97; Si296 11.78 10.29 16.02; H297 13.05 10.96 16.42; H298 11.84 8.87 16.44; H299 10.67 10.98 16.73; Si300 5.54 8.09 15.91; H301 4.41 8.39 16.84; H302 4.98 7.87 14.55; H303 6.16 6.82 16.35; Si304 8.58 8.77 17.51; H305 9.44 7.76 16.85; H306 9.42 9.70 18.31; H307 7.66 8.07 18.45; Si308 6.25 11.68 17.05; H309 5.40 11.29 18.20; H310 7.35 12.55 17.53; H311 5.42 12.48 16.10"}, "notes_on_the_results": {"doubts": ["One of the potential's lowest adsorbed complexes reacted as DFT relaxed it, by this step or another, so there may be a way with no barrier, or a deeper well before the saddle."]}, "run_times": ["relaxations with the learned potential PET-MAD and D3(BJ) (294 atoms): 71 s on 8 vCPUs (AMD EPYC).", "r²SCAN+rVV10 relaxation in our DFT code, with the learned potential PET-MAD choosing the steps, 4 runs (294 atoms): 147 to 1,146 s each on 16 vCPUs (AMD EPYC, Intel Xeon).", "a run of our DFT code that needed more memory, 5 runs (294 to 311 atoms): 274 to 494 s each on 16 vCPUs (AMD EPYC, AMD EPYC 9755, Intel Xeon).", "r²SCAN+rVV10 single point in our DFT code, with a search for lower electronic states, 14 runs (294 to 311 atoms): 301 to 2,081 s each on 32 vCPUs (AMD EPYC, AMD EPYC 9755, Intel Xeon, Intel Xeon 6975P-C).", "search for the step's paths with the learned potential PET-MAD and D3(BJ) (311 atoms): 19,004 s on 16 vCPUs (AMD EPYC).", "r²SCAN+rVV10 relaxation in our DFT code, with the learned potential PET-MAD choosing the steps, 7 runs (294 to 311 atoms): 176 to 1,500 s each on 32 vCPUs (AMD EPYC, Intel Xeon).", "r²SCAN+rVV10 relaxation of a molecule in our DFT code, with the learned potential PET-MAD choosing the steps (17 atoms): 81 s on 8 vCPUs (Intel Xeon).", "r²SCAN+rVV10 single point of a molecule in our DFT code, with a search for lower electronic states (17 atoms): 62 s on 8 vCPUs (Intel Xeon).", "r²SCAN+rVV10 search for saddles and their ends in our DFT code, with the learned potential PET-MAD choosing the steps (311 atoms): 4,564 s on 32 vCPUs (Intel Xeon).", "search for the lowest product with the learned potential PET-MAD and D3(BJ) (311 atoms): 1,230 s on 16 vCPUs (AMD EPYC).", "rev-vdW-DF2 single point in our DFT code, with a search for lower electronic states, 2 runs (294 to 311 atoms): 293 to 309 s each on 32 vCPUs (AMD EPYC, AMD EPYC 9755).", "RPBE single point in our DFT code, with a search for lower electronic states (311 atoms): 816 s on 16 vCPUs (AMD EPYC 9755).", "HSE06-D3(BJ) single point in our DFT code, with a search for lower electronic states (311 atoms): 59 s on one H100.", "ωB97M-V single point in our DFT code, with a search for lower electronic states (311 atoms): 279 s on one H100.", "rev-vdW-DF2 single point of a molecule in our DFT code, with a search for lower electronic states (17 atoms): 40 s on 8 vCPUs (Intel Xeon).", "RPBE single point of a molecule in our DFT code, with a search for lower electronic states (17 atoms): 18 s on 8 vCPUs (Intel Xeon).", "HSE06-D3(BJ) single point of a molecule in our DFT code, with a search for lower electronic states (17 atoms): 49 s on 8 vCPUs (Intel Xeon).", "RPBE single point in our DFT code, with a search for lower electronic states (294 atoms): 213 s on 32 vCPUs (AMD EPYC).", "HSE06-D3(BJ) single point in our DFT code, with a search for lower electronic states (294 atoms): 51 s on one H200.", "rev-vdW-DF2 single points on 3 structures in our DFT code, with a search for lower electronic states (311 atoms): 2,133 s on 32 vCPUs (Intel Xeon).", "RPBE single points on 3 structures in our DFT code, with a search for lower electronic states (311 atoms): 2,755 s on 32 vCPUs (Intel Xeon).", "HSE06-D3(BJ) single points on 3 structures in our DFT code, with a search for lower electronic states (311 atoms): 176 s on one H100.", "r²SCAN+rVV10 force constants by finite differences in our DFT code (311 atoms): 5,446 s on 16 vCPUs (Intel Xeon).", "r²SCAN+rVV10 force constants by finite differences in our DFT code (17 atoms): 520 s on 8 vCPUs (Intel Xeon).", "r²SCAN+rVV10 force constants by finite differences in our DFT code, 3 runs (294 to 311 atoms): 4,057 to 13,083 s each on 32 vCPUs (AMD EPYC, Intel Xeon)."]}